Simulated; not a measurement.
{"formula": "IrTeSe2", "space_group": "P1", "property": "electric field gradients and quadrupole couplings", "method": {"name": "r²SCAN", "program": "dft", "known_error": "These runs use's own PAW data, which differ from the ground state's."}, "notes": ["The gradients are for atoms at rest. Vzz is the tensor's principal value of largest size. A coupling is the size of eQVzz/h, for the isotope's tabulated quadrupole moment Q (Stone, IAEA, INDC(NDS)-0833, 2021). A site's number counts its element's sites in the structure's order.", "Spin–orbit coupling is left out, which can move the gradients at and beside Ir and Te. In our tests it moved some heavy elements' by next to nothing, and Bi's in Bi₂Se₃ by over half."], "caution": "The crystal's structure or ground state is in some doubt; see the notes after the results.", "values": {"sites": {"Ir1": {"Vzz_1e21_V_per_m2": -6.48, "asymmetry": 0.6, "Vzz_axis": "at 23° to its shortest bond (to Se)", "isotope": "191Ir", "quadrupole_coupling_size_MHz": 128, "highest_NQR_line_MHz": 67.7}, "Ir2": {"Vzz_1e21_V_per_m2": 6.36, "asymmetry": 0.43, "Vzz_axis": "at 30° to its shortest bond (to Se)", "isotope": "191Ir", "quadrupole_coupling_size_MHz": 125, "highest_NQR_line_MHz": 64.6}, "Te1": {"Vzz_1e21_V_per_m2": 51.6, "asymmetry": 0.32}, "Te2": {"Vzz_1e21_V_per_m2": 52.0, "asymmetry": 0.45}, "Se1": {"Vzz_1e21_V_per_m2": 35.0, "asymmetry": 0.37}, "Se2": {"Vzz_1e21_V_per_m2": 26.4, "asymmetry": 0.71}, "Se3": {"Vzz_1e21_V_per_m2": 24.5, "asymmetry": 0.59}, "Se4": {"Vzz_1e21_V_per_m2": 33.0, "asymmetry": 0.45}}}, "structure": {"cell": {"a": 5.196, "b": 6.092, "c": 6.864, "alpha": 64.72, "beta": 88.47, "gamma": 88.09}, "sites": [["Ir", "1a", 0, 0, 0], ["Ir", "1a", 0.0022, 0.6928, 0.6147], ["Te", "1a", 0.2127, 0.3868, 0.9888], ["Te", "1a", 0.688, 0.9821, 0.3121], ["Se", "1a", 0.1871, 0.0553, 0.6345], ["Se", "1a", 0.2782, 0.7183, 0.3035], ["Se", "1a", 0.8033, 0.6464, 0.9736], ["Se", "1a", 0.8185, 0.3079, 0.6428]], "relaxed_in": "r²SCAN", "starting_structure": "a calculated one from the Alexandria database"}, "ground_state": {"method": "r²SCAN", "program": "dft", "energy_above_hull_meV_per_atom": 92, "magnetic_order": "none"}, "notes_on_the_results": {"notes": ["By Löwdin's projections in the DFT code, Ir1's d orbitals hold 8.01 electrons, and dxy + dx²−y² − (dxz + dyz)/2 − dz² is +0.03, with z along the axis of Vzz; Ir2's d orbitals hold 8.00 electrons, and dxy + dx²−y² − (dxz + dyz)/2 − dz² is +0.06, with z along the axis of Vzz. These counts move charge from anions to cations, so they compare only between sites with like neighbours, and to about 0.03 electron. A positive imbalance makes Vzz more positive, but uneven p orbitals, which aren't counted, often outweigh it.", "The gradient at Ir1 and Ir2 is less sure than the known error says.", "At Te1, Te2, Se1, Se2, Se3 and Se4, a coarser mesh of k-points may change the gradient by up to a quarter, or by 0.04 × 10²¹ V/m² where it is small.", "The remaining notes are on the crystal's structure and ground state.", "The ground state's bands, in r²SCAN, touch or overlap only slightly, and that functional can close a real gap."]}, "run_times": {"this_property": ["r²SCAN single point with electric field gradients (8 atoms, 2,080 k-points): 2.5 min on 16 vCPUs (Intel Xeon).", "r²SCAN single point with electric field gradients on a coarser k-mesh as a check (8 atoms, 972 k-points): 1.9 min on 16 vCPUs (Intel Xeon).", "r²SCAN single point (8 atoms, 480 k-points): 35 s on 16 vCPUs (AMD EPYC).", "Together these used 79 vCPU-minutes."]}}